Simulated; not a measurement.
{"formula": "HfS2Br2", "space_group": "P-1", "property": "relaxed structure and formation energy", "method": {"name": "r²SCAN+rVV10", "program": "dft", "known_error": "On layered crystals in our tests, it missed measured formation enthalpies by 0.08 eV per atom and volumes by 1.9% on average. Its competing phases and elements may have used any of our builds. Put on one zero, their energies agreed within 0.13 meV per atom in nine of ten, but about one magnetic run in fifty ended in another state."}, "notes": ["The values with spin–orbit coupling rest on a further run, with no atom moved. All the others leave it out.", "The hull is built from a list of measured and predicted phases of these elements, in the same method. Most of those were relaxed by a learned potential and then loosely by DFT, which in a few left the potential's cell as it was.", "In our tests the cohesive energies of 22 transition metals missed by 0.4 eV per atom on average, and a compound carries its elements' errors in proportion.", "A label such as S1 counts that element's sites, in the structure's order.", "Our list of phases has no other structure of this formula, so none was compared.", "The gap in r²SCAN+rVV10 is typically 20 to 30% too narrow, by our tests."], "values": {"formation_energy_eV_per_atom": -1.324, "energy_above_hull_meV_per_atom": 18, "cohesive_energy_eV_per_atom": 4.48, "band_gap_eV": 1.88, "gap_is_direct": false, "least_direct_gap_eV": 1.93, "density_g_per_cm3": 5.16, "volume_Å3_per_atom": 25.9, "magnetic_order": "none", "formation_energy_with_spin_orbit_eV_per_atom": -1.319, "band_gap_with_spin_orbit_eV": 1.87, "least_direct_gap_with_spin_orbit_eV": 1.92, "dimensions_of_bonding": 2, "is_polar": false, "nearest_neighbours_Å": {"S–S": 2.07, "Hf–S": 2.58, "Hf–Br": 2.69}, "neighbours": {"Hf": "4 S (2 at 2.58, 1 at 2.60 and 1 at 2.61 Å) and 4 Br (2 at 2.69, 1 at 2.79 and 1 at 2.80 Å)", "S1": "1 S at 2.07 Å and 2 Hf at 2.60 and 2.61 Å", "S2": "1 S at 2.07 Å and 2 Hf at 2.58 Å", "Br1": "2 Hf at 2.69 and 2.79 Å (102° apart)", "Br2": "2 Hf at 2.69 and 2.80 Å (102° apart)"}, "shortest_distances_of_other_pairs_Å": {"Hf–Hf": 3.35}, "lowest_mixture_of_other_formulas": [{"formula": "HfBr4", "space_group": "P2/c", "share_of_atoms": 0.5, "formation_energy_eV_per_atom": -1.57, "structure_is_by_analogy": true}, {"formula": "HfS3", "space_group": "P2_1/m", "share_of_atoms": 0.4, "formation_energy_eV_per_atom": -1.393, "structure_is_from": "the Materials Project"}, {"formula": "S", "share_of_atoms": 0.1}], "energy_above_that_mixture_meV_per_atom": 18}, "structure": {"cell": {"a": 6.693, "b": 6.856, "c": 7.193, "alpha": 67.36, "beta": 68.14, "gamma": 60.89}, "sites": [["Hf", "2i", 0.1382, 0.2202, 0.0016], ["S", "2i", 0.0618, 0.583, 0.6925], ["S", "2i", 0.2386, 0.4668, 0.1187], ["Br", "2i", 0.1799, 0.9835, 0.7566], ["Br", "2i", 0.4077, 0.8458, 0.243]], "relaxed_in": "r²SCAN+rVV10", "before_relaxation": {"source": "a calculated one from the Open Quantum Materials Database", "space_group": "P-1", "cell": {"a": 6.798, "b": 6.908, "c": 7.934, "alpha": 69.53, "beta": 69.87, "gamma": 60.56}, "sites": [["Hf", "2i", 0.1402, 0.2191, 0.0002], ["S", "2i", 0.0512, 0.5747, 0.726], ["S", "2i", 0.2383, 0.4724, 0.101], ["Br", "2i", 0.1651, 0.9791, 0.7806], ["Br", "2i", 0.416, 0.8591, 0.2193]]}}, "notes_on_the_results": {"notes": ["DFT reaches this structure both by itself and after a learned potential has taken the relaxation's first steps. No distortion of lower symmetry was looked for, except any that an order of spins or orbitals brings, so the crystal may be unstable against one.", "Through its 4 S and 4 Br, Hf shares a face with 1 Hf, and edges with 2 Hf.", "The strongest bonds, judged by their lengths, form layers, and the shortest contact between those is S–Br at 3.61 Å.", "The formation energy is relative to hcp Hf, orthorhombic S₈ and solid Br₂.", "No moments survive from a start with parallel spins.", "The band gap is indirect, from a point near k = (0.42, 0.2, −0.28) to a point near k = (0.26, 0.2, −0.02). The least direct gap lies at a point near k = (0.43, 0.26, −0.17). Here k is in the reciprocal axes of the conventional cell."]}, "run_times": {"relaxation_and_ground_state": ["The learned potential PET-MAD, first guess at the structure, which DFT may not use (10 atoms): 12 s on 4 vCPUs (AMD EPYC).", "r²SCAN+rVV10 single point, 2 runs (10 atoms, 48 k-points, spin-polarised): 6 s each on 16 vCPUs (AMD EPYC).", "r²SCAN+rVV10 single point (10 atoms, 3×3×3 k-mesh): 5 s on 4 vCPUs (AMD EPYC).", "r²SCAN+rVV10 relaxation, 4 runs (10 atoms): from 7 s (3×3×3 k-mesh, 5 steps) to 16 s (180 k-points, 2 steps) on 16 vCPUs, summing to 41 s.", "r²SCAN+rVV10 single point with band energies, 3 runs (10 atoms, 48 k-points): from 8 s (bands at 45 k-points) to 11 s (bands at 156 k-points) on 16 vCPUs (Intel Xeon), summing to 27 s.", "r²SCAN+rVV10 single point with band energies (10 atoms, 48 k-points, bands at 15 k-points): 8 s on 4 vCPUs (AMD EPYC).", "r²SCAN+rVV10+SOC single point with band energies (10 atoms, 3×3×3 k-mesh, bands at 15 k-points): 7 s on 16 vCPUs (AMD EPYC).", "Together these used 25 vCPU-minutes."]}}